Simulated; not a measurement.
{"formula": "Ta6TeSe2", "space_group": "C2/m", "property": "orbital make-up of the electronic states", "method": {"name": "r²SCAN+rVV10, with Löwdin's projections of the states", "program": "our DFT code", "known_error": "In our tests on 61 crystals, our DFT code and VASP agreed within 0.05 eV on a centre and 1 point on a share nine times in ten, but another choice of orbitals often changes a share by 10 to 60% of itself, and typically moves a centre by 0.1 eV, or by 0.3 for an early metal's d and 0.7 for a metal's p."}, "notes": ["Our DFT code projects the states on free atoms' orbitals, made orthogonal by Löwdin's method, and our own script averages over energy, so counts and shares are approximate.", "A shell's centre is the mean energy of the middle 80% of its filled states, over all its element's atoms, and its marks are the means around their 10% and 90% points. Its count includes its share of the bonds, so a formally empty shell has one too.", "Energies are from the Fermi level, and states are counted down to −17 eV. A shell may have gaps between its marks, so its centre is a mean and needn't be a level. Weight in a distant band can pull a mark far out, and the centre too.", "Densities of states are of both spins, and are converged to about 5%, except beside narrow peaks and in dips. Those at the Fermi level are averaged over about 0.1 eV, so beside a steep edge they take in its tail.", "The rest of the states lies in shells that aren't named, such as most elements' outer s, or in no orbital, as between the atoms. Most metals' empty p shells aren't projected on, so their neighbours' counts and shares take in part of that weight.", "These states are calculated without spin–orbit coupling, which would split Se 4p, Ta 5d and Te 5p."], "structure": {"cell": {"a": 14.404, "b": 4.783, "c": 10.486, "beta": 91.14}, "sites": [["Ta", "4i", 0.081, 0, 0.276], ["Ta", "4i", 0.084, 0, 0.576], ["Ta", "4i", 0.2487, 0, 0.428], ["Ta", "4i", 0.2526, 0, 0.7257], ["Ta", "4i", 0.4132, 0, 0.2729], ["Ta", "4i", 0.4176, 0, 0.5705], ["Te", "4i", 0.0884, 0, 0.8747], ["Se", "4i", 0.2445, 0, 0.1593], ["Se", "4i", 0.4197, 0, 0.8376]], "relaxed_in": "r²SCAN+rVV10", "starting_structure": "a calculated one from the Materials Project"}, "values": {"filled_shells": {"Ta 5d": {"electrons_per_atom": 4.0, "centre_eV": -2.62, "lower_mark_eV": -5.7, "upper_mark_eV": -0.8}, "Te 5s": {"electrons_per_atom": 1.8, "centre_eV": -12.44, "lower_mark_eV": -13.0, "upper_mark_eV": -7.1}, "Te 5p": {"electrons_per_atom": 4.2, "centre_eV": -4.23, "lower_mark_eV": -6.8, "upper_mark_eV": -1.9}, "Se 4p": {"electrons_per_atom": 4.4, "centre_eV": -5.08, "lower_mark_eV": -7.1, "upper_mark_eV": -2.4}}, "states_at_the_fermi_level_per_eV_per_atom": 0.67, "mean_states_per_eV_per_atom_in_ranges_from_the_fermi_level": {"−1.5 to 0 eV": 0.56, "−0.3 to 0 eV": 0.42, "0 to 0.3 eV": 0.77, "0 to 1.5 eV": 0.64}, "shares_at_the_fermi_level_percent": {"Ta 5d": 85, "Te 5p": 4, "Se 4p": 4, "the rest": 7}, "states_at_the_fermi_level_per_eV_per_atom_of_its_element": {"Ta 5d": 0.86, "Te 5s": 0.019, "Te 5p": 0.24, "Se 4p": 0.12}}, "ground_state": {"method": "r²SCAN+rVV10", "program": "our DFT code", "energy_above_hull_meV_per_atom": 7, "magnetic_order": "none"}, "notes_on_the_results": {"notes": ["Within 1.5 eV of the Fermi level the density of states, per eV and atom and averaged over about 0.1 eV, is highest (0.87) at −1.45 eV. Within 1.5 eV of the Fermi level it is lowest (0.25) at −0.50 eV."]}, "run_times": {"this_property": ["Our DFT code, r²SCAN+rVV10 single point with density of states (18 atoms, 256 k-points, 1,575-point k-mesh for the density of states): 4.4 min on 16 vCPUs (Intel Xeon)."]}}